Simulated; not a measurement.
{"formula": "SrLa3Au2", "space_group": "Pmc2_1", "property": "Bader charges", "method": {"name": "r²SCAN, with Bader's analysis of the density", "program": "our DFT code", "known_error": "In our tests on over 100 crystals, our DFT code's and VASP's mean charges of an element differed by 0.01 e in the median, and by about 0.3 e at most, in perchlorates, where our DFT code's match a calculation with all the electrons."}, "notes": ["Sites are numbered by element in the order of the structure's list, and are given only where an element's atoms differ by 0.05 e or more.", "A Bader charge is not an oxidation state: in a salt it's usually smaller, and in an alloy it also counts how the atoms share the space.", "Our own script averages the atoms' charges, and gives any maximum of the density on a bond between two like atoms of a non-metal or metalloid to those atoms.", "Electrons between the atoms, as in an electride, count as an atom's unless the density has a maximum there.", "The values leave out spin–orbit coupling."], "values": {"mean_charges_e": {"Sr": 1.22, "La": 1.09, "Au": -2.25}, "charges_of_unlike_sites_e": {"La1": 1.12, "La2": 1.14, "La3": 1.03}, "mean_basin_volumes_Å3": {"Sr": 22.1, "La": 27.9, "Au": 41.2}}, "structure": {"cell": {"a": 5.195, "b": 9.327, "c": 7.769}, "sites": [["Sr", "2a", 0, 0.0728, 0], ["La", "2a", 0, 0.3446, 0.3586], ["La", "2b", 0.5, 0.1711, 0.6575], ["La", "2b", 0.5, 0.4157, 0.0187], ["Au", "2a", 0, 0.3433, 0.7523], ["Au", "2b", 0.5, 0.1537, 0.2677]], "relaxed_in": "r²SCAN", "starting_structure": "a calculated one from the Alexandria database"}, "ground_state": {"method": "r²SCAN", "program": "our DFT code", "energy_above_hull_meV_per_atom": 27, "magnetic_order": "none"}, "run_times": {"this_property": ["Our DFT code, r²SCAN single point with Bader charges (12 atoms, 240 k-points): 32 s on 16 vCPUs (Intel Xeon)."]}}